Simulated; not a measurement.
{"property": "adsorption energy", "adsorbate": "F2", "adsorbate_name": "fluorine", "adsorbate_formula": "F2", "surface": "W(110), with half a layer of O in threefold hollows (2×1)", "series": ["Adsorption of fluorinating gases on W(110), with half a layer of O in threefold hollows (2×1), changing the gas", "Adsorption of F2 on metals with adsorbed O, changing the metal, with its usual cover of O"], "definition": "The energy of the slab with one adsorbate, less those of the relaxed clean slab and the free adsorbate, so that a negative one means binding. It has no zero-point, thermal or spin–orbit term.", "method": "Plane-wave PAW DFT, with a dipole correction and Gaussian smearing of 0.2 eV, extrapolated to none. r²SCAN+rVV10 relaxed the slabs at a cutoff of 570 eV with a Γ-centred 3×3 mesh. rev-vdW-DF2, vdW-DF2 and RPBE each relaxed the lowest structure and its references again, with no search of its own (so a looser form may be lower in it) and with the slab scaled to its own lattice, at 510 eV (570 for vdW-DF2). The free adsorbate is in a box, at Γ with 0.01 eV of smearing. The DFT code's cutoffs are the middle of a smooth edge, and its single points have its search for lower electronic states. The slab's runs have no spin.", "slab": "The slab was cut from the bulk crystal, with 4 atomic layers. The lowest 2 are held at the bulk's places. Its cell has 64 W and 8 O, and one adsorbate on one side, which is 0.88 per nm².", "search": "The learned potential PET-MAD with D3 and another learned potential proposed poses from 208 starts and 24 further moves. DFT took a few steps in 19 trials, and went on to relax 12. The search was for the whole molecule, and didn't look for its reactions, whose products may lie much lower. Starts were put in contact, so a barrier may lie between the gas and a structure here.", "known_errors": "This sort of face wasn't checked against measurements. On others r²SCAN+rVV10 mostly bound small adsorbates too strongly, with mean errors of 23% for atoms, radicals and CO on bare metals, 31% for other molecules there and 41% on bare conducting compounds. Against the RPA on its own structures, on Cu, Ru, Mo and TiN, r²SCAN+rVV10 bound molecules more strongly by 0.42 eV on average (44%, in 38 cases), and atoms and radicals by 0.45 eV (12%, in 17). rev-vdW-DF2 did so by 21% and 13%. In 70 random cases, two searches that were at least as thorough as this one differed by over 0.05 eV in five (by up to 1.2 eV, or about 50%), and in a sixth only one of them found a minimum with the molecule whole. So a lower structure is missed in a few per cent or more. In 25 cases, 1.3 to 2 times the area moved the energy by 0.02 eV on average (1%), and 0.19 at most. On ten metallic faces two more held layers moved CO's and O's energies by 0.06 eV on average (2%), and by 0.13 at most.", "outcome": "No start stayed whole when DFT relaxed it, even one that began with no bond to the surface, so there is no value for the whole adsorbate. The rest is for the lowest product of those starts or of the same at other sites, which needn't be the lowest that there is.", "energy_of_that_product_eV": {"r²SCAN+rVV10": -8.14, "rev-vdW-DF2": -7.55, "vdW-DF2": -7.45, "RPBE": -6.84}, "agreement": "The 4 functionals agree on the sign. They span 1.30 eV, or 16% of r²SCAN+rVV10's value.", "in_r²SCAN+rVV10": {"geometry": {"about": "A bond here is a distance within 0.4 Å of the sum of two covalent radii, or 0.3 Å with H.", "binding": "It is split into 2 × F (bonded to the surface's W). Within the adsorbate 1 F–F bond opened.", "bonds_to_the_surface": {"adsorbate F to surface W (which had 1 O among its neighbours)": {"ang": [2.1, 2.1, 2.3, 2.3], "bond_index_ICOBI": [0.3, 0.3, 0.18, 0.18]}, "adsorbate F to surface W (which had 2 O among its neighbours)": {"ang": [2.37, 2.37], "bond_index_ICOBI": [0.13, 0.13]}}, "height_of_its_lowest_F_over_the_outermost_O_ang": 0.32, "largest_move_in_the_slab_but_for_H_ang": {"W": 0.08}, "shortest_distance_to_its_periodic_images_ang": 5.48}, "rVV10's_term_within_the_whole_eV": -0.22, "bader_charges_e": {"net_on_the_adsorbate's_atoms": -1.44, "at_its_closest_bonds_before_and_after": {"surface W (which had 1 O among its neighbours)": [0.38, 0.67], "adsorbate F": [0.0, -0.72], "surface W (which had 2 O among its neighbours)": [0.64, 0.78]}}, "dipole_of_the_free_adsorbate_debye": 0.0, "work_function_clean_and_covered_eV": [5.13, 5.33], "d_band_centre_of_the_clean_site_from_the_fermi_level_eV": {"W": -0.18}, "other_relaxed_structures": [{"binding": "It is split into 2 × F (bonded to the surface's W). Within the adsorbate 1 F–F bond opened.", "energy_from_the_same_zero_eV": -8.0}], "structure": {"about": "In Å, from the slab's nearest atom, with z along the outward normal.", "cell_ang": [[10.951, 0.0, 0.0], [-3.65, 10.325, 0.0], [0.0, 0.0, 25.0]], "adsorbate": ["F 0.69 -4.20 1.49", "F -1.14 0.96 1.49"], "nearest_atoms_of_the_slab": ["W 0.00 0.00 0.00", "W 1.82 -5.16 0.00", "W 0.85 -2.44 0.01", "W -0.98 2.72 0.01", "W -2.70 -0.03 0.01", "W -0.88 -5.19 0.01", "O 3.26 -4.27 1.16", "O 1.44 0.89 1.16", "O -4.07 0.92 1.16", "O -2.24 -4.24 1.16", "O 2.36 -1.67 1.18", "O 0.53 3.49 1.18", "W -1.79 -2.59 0.00", "W -3.62 2.58 0.00", "O -3.17 -1.68 1.17", "O -1.35 -6.84 1.17", "W 3.73 -2.62 0.02", "W 1.91 2.55 0.02", "W -1.76 1.30 -2.21", "W 0.06 -3.87 -2.21"]}}, "as_the_other_functionals_relaxed_it": {"rev-vdW-DF2": {"lattice_longer_by_percent": 0.3, "bond_from_its_F_to_W_ang": 2.12}, "vdW-DF2": {"lattice_longer_by_percent": 2.7, "bond_from_its_F_to_W_ang": 2.17}, "RPBE": {"lattice_longer_by_percent": 1.1, "bond_from_its_F_to_W_ang": 2.1}}, "orbital_levels_from_the_vacuum_eV": {"about": "An empty level within 1.2 eV of the vacuum is left out.", "r²SCAN+rVV10": {"free_adsorbate": {"highest_filled": -9.88, "lowest_empty": -5.14}}}, "runs_below": "They are those on the slab with its adsorbate, and any that ran out of memory. The references' had like inputs, and are left out with their warnings. The first steps were stopped after six on purpose, which the DFT code can call a failure.", "run_times": ["relaxations with a learned potential, and not DFT (74 atoms): 19 s on one shared H100.", "search for poses with the learned potential PET-MAD-S 1.6.0 and D3 (74 atoms): 547 s on 16 vCPUs (AMD EPYC).", "r²SCAN+rVV10 first steps from several poses in the DFT code, 6 runs (74 atoms): 525 to 4,192 s each on 8 vCPUs (AMD EPYC, Intel Xeon).", "r²SCAN+rVV10 relaxation, 10 runs (74 atoms): 540 to 3,704 s each on 8 vCPUs (AMD EPYC, Intel Xeon).", "run in the DFT code that needed more memory, 2 runs: 470 to 485 s each on 8 vCPUs (AMD EPYC).", "r²SCAN+rVV10 single point (74 atoms): 282 s on 16 vCPUs (AMD EPYC).", "r²SCAN+rVV10 single point (74 atoms): 674 s on 8 vCPUs (Intel Xeon).", "rev-vdW-DF2 relaxation (74 atoms): 318 s on 8 vCPUs (Intel Xeon).", "rev-vdW-DF2 single point (74 atoms): 98 s on 8 vCPUs (AMD EPYC).", "vdW-DF2 relaxation (74 atoms): 396 s on 8 vCPUs (Intel Xeon).", "vdW-DF2 single point (74 atoms): 121 s on 8 vCPUs (AMD EPYC).", "RPBE relaxation (74 atoms): 518 s on 8 vCPUs (Intel Xeon).", "RPBE single point (74 atoms): 86 s on 8 vCPUs (AMD EPYC)."]}